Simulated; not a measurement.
{"formula": "Y8P3Te3S", "space_group": "R-3m", "property": "electric field gradients and quadrupole couplings", "method": {"name": "r²SCAN+rVV10", "program": "dft", "known_error": "In our tests on 74 crystals, 83 quadrupole couplings of various elements lay typically 10% from the measured ones, and within 25% four times in five, though small ones can be far off."}, "notes": ["The gradients are for atoms at rest. Vzz is the tensor's principal value of largest size. A coupling is the size of eQVzz/h, for the isotope's tabulated quadrupole moment Q (Stone, IAEA, INDC(NDS)-0833, 2021). A site's number counts its element's sites in the structure's order.", "Spin–orbit coupling is left out, which can move the gradients at and beside Te. In our tests it moved some heavy elements' by next to nothing, and Bi's in Bi₂Se₃ by over half."], "caution": "Some of these results are doubtful; see the notes after them.", "values": {"sites": {"Y1": {"Vzz_1e21_V_per_m2": 0.48, "asymmetry": 0.0}, "Y2": {"Vzz_1e21_V_per_m2": 4.64, "asymmetry": 0.07}, "P": {"Vzz_1e21_V_per_m2": -0.51, "asymmetry": 0.49}, "Te": {"Vzz_1e21_V_per_m2": -3.58, "asymmetry": 0.78}, "S": {"Vzz_1e21_V_per_m2": -0.37, "asymmetry": 0.0, "Vzz_axis": "along c", "isotope": "33S", "quadrupole_coupling_size_MHz": 0.624, "highest_NQR_line_MHz": 0.312}}}, "structure": {"cell": {"a": 8.119, "c": 20.764}, "sites": [["Y", "6c", 0, 0, 0.2362], ["Y", "18h", 0.1633, 0.8367, 0.0946], ["P", "9d", 0.5, 0, 0.5], ["Te", "9e", 0.5, 0, 0], ["S", "3b", 0, 0, 0.5]], "relaxed_in": "r²SCAN+rVV10", "starting_structure": "a calculated one from the Alexandria database"}, "ground_state": {"method": "r²SCAN+rVV10", "program": "dft", "energy_above_hull_meV_per_atom": 64, "magnetic_order": "none"}, "notes_on_the_results": {"notes": ["By Löwdin's projections, S's p orbital along the axis of Vzz holds 1.59 electrons, and the two across it 1.57 each on average. These counts move charge from anions to cations, so they compare only between sites with like neighbours, and to about 0.03 electron. In our tests an imbalance of under 0.2 electron followed the gradient poorly.", "At Y1, Y2, P and Te, a coarser mesh of k-points may change the gradient by up to a quarter, or by 0.04 × 10²¹ V/m² where it is small."]}, "run_times": {"this_property": ["r²SCAN+rVV10 single point with electric field gradients, 2 runs (15 atoms): 15 s (6×6×6 k-mesh) and 25 s (8×8×8 k-mesh) on 16 vCPUs (Intel Xeon).", "r²SCAN+rVV10 single point (15 atoms, 6×6×6 k-mesh): 23 s on 16 vCPUs (Intel Xeon).", "Together these used 17 vCPU-minutes."]}}